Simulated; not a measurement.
{"fragment": "BCl", "formula": "BCl", "face": "Rh(211)", "about": "Part of a network of reactions for the thermal atomic layer deposition of Rh on itself. The slab was cut from the crystal at rev-vdW-DF2's lattice (a = 3.811 Å), and is 8.4 Å thick, with its lowest 50% of atoms held. It has (111) terraces three atoms wide, between (100) steps. In rev-vdW-DF2's tests of this slab with Cl, CO and an adatom, a finer k-mesh than the energies' moved an energy of adsorption by up to 0.02 eV (1.3%), a wider cell (where the site was the same) by 0.006 eV (0.4%), and more held layers by 0.03 eV (1.7%), where the percentages are of those energies' mean size. The clean slab has no moment in rev-vdW-DF2, but r²SCAN+rVV10 has a magnetic state that is 2 meV an atom lower, which isn't used.", "method": "Plane-wave PAW DFT. rev-vdW-DF2 made the structures and vibrations, from starts that learned potentials proposed, and r²SCAN+rVV10, optB88-vdW and RPBE are single points on those structures. optB88-vdW is close kin to rev-vdW-DF2, so their agreement shows little, and RPBE has no dispersion, so it binds large fragments too weakly. A star marks what is adsorbed. Each fragment is alone in its cell on a clean face, where a film that grows is crowded and rough. Energies are electronic, with no zero-point energy unless they say so. The slab is Rh72, with its lowest 36 atoms held, in a cell of 1.07 nm² by 22.5 Å, with a dipole correction. Its k-mesh is 2×2 shifted for structures and 3×3 for energies, which are extrapolated from a Gaussian smearing of 0.2 eV. Each energy had a search for lower electronic states. rev-vdW-DF2's also tested for a magnet, and the other methods have spin only where it found one. Free molecules and solids were relaxed in rev-vdW-DF2 too, in cells and meshes of their own, and each method has one cutoff for them and the slab. Atoms count as bonded within 1.22 times the sum of their covalent radii plus 0.1 Å, and hollows of different stacking aren't told apart. Wavenumbers are with the slab held still, so by the reduced mass the stretch of a bond to one of its atoms is too low, by up to about half where that atom is much the lighter.", "search": "The learned potential PET-MAD relaxed 40 starts, which were made by docking it at random sites. It then tried 16 changes to the lowest. Another learned potential relaxed 48 more starts. DFT relaxed 5 of the proposed structures.", "known_errors": ["Against 9 binding energies of H, O and small molecules on Ru, Rh and Ir, derived from measurements, the mean absolute error was 0.33 eV (29% of the mean size) in rev-vdW-DF2, 0.49 (43%) in r²SCAN+rVV10, 0.33 (29%) in optB88-vdW and 0.29 (25%) in RPBE. In rev-vdW-DF2, all of them were too strong. RPBE's error is mostly that of NH₃ and two alkanes, which it binds too weakly or not at all. In rev-vdW-DF2, 7 differences between them of over 0.2 eV (0.61 on average) were 25% off, and 100% had the right sign. So rev-vdW-DF2 missed our pass mark (0.2 eV and 25%, with differences under 50% off and 85% right in sign). Trends between faces are barely tested. No measured case had a halogen, a precursor or a large ligand, or was on Mo or a compound.", "A random 75 early fragments were searched again, about three times as hard and from another seed. In rev-vdW-DF2 that found a state over 0.1 eV lower (3% of a mean formation energy) in 6 of them, by at most 0.8 eV. The larger ones among them had had about 50 to 65 starts on PET-MAD, where later ones have 112."], "formation_energy_eV": {"reaction": "BH3(g) + HCl(g) → BCl* + 2 H2(g)", "rev-vdW-DF2": -3.17, "r²SCAN+rVV10": -3.42, "optB88-vdW": -3.0, "RPBE": -2.43, "range": "0.99 eV, 33% of their mean size (0.42 eV without RPBE)", "signs": "agree"}, "in_rev-vdW-DF2": {"bonded": "B to 4 Rh; Cl to 1 Rh", "bonds_to_the_slab_Å": {"B1–Rh(s)": [2.16, 2.16, 2.19, 2.19], "Cl2–Rh(s)": [2.68]}, "own_bonds_Å": {"B1–Cl2": 1.85}, "bader_charge_e": -0.01, "bader_charges_e": {"B1": 0.59, "Cl2": -0.6}, "work_function_eV": {"clean": 5.15, "with_it": 5.2}, "d_band_centre_of_the_bonded_atoms_when_clean_eV": -1.76, "largest_move_of_a_slab_atom_Å": 0.09, "wavenumbers_cm-1": "71 91 204 371 379 636", "poses_and_their_eV_above_it_on_the_structures_mesh": [["B to 4 Rh; Cl to 1 Rh", 0.0], ["B to 3 Rh; Cl to 2 Rh", 0.19], ["B to 3 Rh", 0.26]], "structure_Å": "B1 0.00 0.00 0.22; Cl2 0.77 0.95 1.61; Rh(s) -0.74 1.24 -1.38; Rh(s) 1.37 -0.47 -1.38; Rh(s) -0.05 -2.18 0.03; Rh(s) -2.13 -0.49 0.03; Rh(s) 1.70 2.09 -0.63"}, "run_times": ["a search for a fragment's poses with the learned potential PET-MAD (74 atoms): 98 s on 16 vCPUs (AMD EPYC).", "relaxations with a learned potential, and not DFT (74 atoms): 8 s on one shared H100.", "rev-vdW-DF2 relaxation of a slab, 6 runs (72 to 74 atoms): 34 to 175 s each on 16 vCPUs (AMD EPYC, Intel Xeon).", "rev-vdW-DF2 single point on a slab, with a search for lower electronic states, 3 runs (72 to 74 atoms): 15 to 362 s each on 16 vCPUs (AMD EPYC).", "r²SCAN+rVV10 single point on a slab, with a search for lower electronic states, 2 runs (72 to 74 atoms): 139 to 204 s each on 16 vCPUs (AMD EPYC).", "optB88-vdW single point on a slab, with a search for lower electronic states, 2 runs (72 to 74 atoms): 33 to 186 s each on 16 vCPUs (AMD EPYC, Intel Xeon).", "RPBE single point on a slab, with a search for lower electronic states, 2 runs (72 to 74 atoms): 38 to 126 s each on 16 vCPUs (AMD EPYC).", "rev-vdW-DF2 force constants of an adsorbate by finite differences in the DFT code (74 atoms): 216 s on 16 vCPUs (AMD EPYC)."]}